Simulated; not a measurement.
{"film": "hydrogenated amorphous silicon carbonitride (SiCN:H) with 21% H", "gas": "He", "method": "Plane-wave PAW DFT in VASP 6.6.1, at Γ, in fixed periodic cells with one neutral molecule or atom of the gas. The learned potential PET-MAD-S 1.6, with D3, proposed the sites and paths, and chose the optimiser's steps. Any structure here was then relaxed on r²SCAN+rVV10's own forces, with a cutoff of 400 eV and VASP's standard PAW datasets for most non-metals. Those settings also gave the vibrations, and leave multiple bonds such as N₂'s about 1% too long. Energies are single points at those structures, with more accurate datasets and a cutoff of 600 eV, in r²SCAN+rVV10, rev-vdW-DF2, PBE0-D3(BJ) and r²SCAN. The last lacks long-range dispersion, and any of them may prefer another site or path than the first's. Spin is assumed to be absent. Energies have no zero-point or thermal term, unless they say so.", "cells": "The film is modelled by 5 periodic cells, with no surface, which were chosen from 12 for a low energy and a wide gap. Each was built from chosen groups, with no dangling bond, by Wooten, Winer and Weaire's bond switching on our own rough springs, at a chosen 2.35 g/cm³, so its chemistry is assumed, and a deposited film has more defects. The learned potential PET-MAD-S 1.6 then relaxed each, with or without a brief anneal, and kept whichever of 60 or more local disturbances lowered it, and r²SCAN+rVV10 relaxed it to zero stress. Relaxing them broke a few bonds in four of the five, so their gaps may be those of defects. This case tried 5 of them, with their atoms relaxed again in VASP.", "check_against_measurements": "This case has no verdict of its own. r²SCAN+rVV10's medians, with zero-point energy, were compared with measurements by marks that were set beforehand. For He, Ne, H₂, O₂, Ar and N₂ in plain, melt-quenched amorphous SiO₂ they're 0.07 eV from silica glass's heats of solution on average, and five bind too strongly. That passes the mark of 0.1 eV, but is 64% of their mean size, so it shows little more than that they're small. SiO₂ of ordinary density that was built by bond switching does the same.", "known_errors": "These are in r²SCAN+rVV10, with percentages of the values' mean size. A case's cells scatter by 0.12 eV (33%) on average, as a standard deviation, so a median of five is itself rough. In cells of 22 films, nearly all of light elements, eight k-points, relaxing at the final settings, or single points in a second code (our DFT code) each moved the value by at most 0.006 eV (under 2%) on average, as did eight copies of the cell with one molecule, in the learned potential. A harder search from another seed found a site more than 0.05 eV lower in 1 of 30 cells, by 0.38 eV (57% of that one).", "film_alone": {"atoms_in_a_cell": {"Si": 46, "N": 32, "C": 26, "H": 28}, "density_g_per_cm3": 2.45, "median_gap_at_Γ_eV": {"r²SCAN+rVV10": 1.91, "rev-vdW-DF2": 1.65, "PBE0-D3(BJ)": 3.42, "r²SCAN": 1.92}}, "definitions": "A cell's energy of solution is that of moving one molecule or atom from the vacuum to the lowest site found in that cell, and is negative where it binds. The gas has to stay whole, with no new covalent bond, though it may bind to a metal's ion, and H₂O, NH₃, HF and H₂ to any cation. The potential relaxed it from dozens of starts in each cell, and r²SCAN+rVV10 from the lowest few of those. A real film also has rare sites that cells so small lack, which could hold the first of a gas more tightly. The gas's vibrations are harmonic, with the film held. One whose force constant is negative or under 0.05 eV/Å² is listed as soft, and is raised to that wherever it's used. The film's strain energy is that of its atoms as they stand, with the gas taken away, minus the relaxed film's. Two of the film's atoms count as bonded up to 0.33 Å beyond their covalent radii's sum, but not a metal to a metal, Si or Ge, nor two cations that only share an edge. A bond is listed as broken or made only if their distance also changes by more than 0.5 Å.", "cells_with_a_value": 5, "median_energy_of_solution_eV": {"r²SCAN+rVV10": -0.02, "rev-vdW-DF2": -0.03, "PBE0-D3(BJ)": -0.03, "r²SCAN": 0.02}, "methods_with_dispersion_agree": {"on_the_sign": true, "spread_eV": 0.01}, "r²SCAN+rVV10's_median_with_the_gas's_zero-point_energy_eV": -0.01, "by_cell": {"cell 1": {"energy_above_the_free_gas_eV": {"r²SCAN+rVV10": -0.02, "rev-vdW-DF2": -0.01, "PBE0-D3(BJ)": -0.02, "r²SCAN": 0.04}, "r²SCAN+rVV10": {"zero-point_energy_above_the_free_gas's_eV": 0.03, "gas's_wavenumbers_per_cm": [90, 160, 190], "nearest_contacts_Å": "He···H 2.20, He···H 2.31, He···H 2.41, He···H 2.59, He···H 2.73, He···H 2.78", "gas's_Bader_charge": -0.02, "from_its_centre_to_the_untouched_film's_nearest_atom_Å": 2.19, "film's_largest_move_Å": "H 0.05", "film's_strain_energy_eV": 0.0, "film's_bonds_changed": "none", "film's_atoms_within_4_Å_of_that_centre": "H -1.20 0.28 1.83; H 2.08 0.03 -1.00; H -1.64 -1.07 -1.41; H -2.47 -0.72 0.22; H 1.11 2.06 1.40; H 1.96 -0.55 1.89; H -2.58 0.61 -1.24; N 0.27 2.54 1.71; N -1.39 -1.75 -2.13; H 2.34 1.87 -0.87; N -1.94 0.01 2.46; C 2.84 -0.73 -1.20; N -1.12 -2.86 0.89; C 1.35 -3.01 -0.69; C -0.75 1.01 -3.18; Si 2.78 -2.04 0.09; Si 0.38 2.44 -2.44; C 2.63 -1.41 1.79; Si -2.71 -2.13 0.53; Si -0.44 -0.93 -3.42; Si 2.02 -2.03 -2.18; N -0.48 3.46 -1.12; C 2.17 2.41 -1.81; Si -0.52 3.65 0.61; Si -2.56 1.25 -2.59; Si -0.09 -3.86 -0.06"}}, "cell 2": {"energy_above_the_free_gas_eV": {"r²SCAN+rVV10": -0.01, "rev-vdW-DF2": -0.01, "PBE0-D3(BJ)": -0.02, "r²SCAN": 0.04}, "r²SCAN+rVV10": {"zero-point_energy_above_the_free_gas's_eV": 0.02, "gas's_wavenumbers_per_cm": [70, 90, 190], "nearest_contacts_Å": "He···H 2.39, He···H 2.73, He···H 2.80, He···H 2.97, He···Si 3.08, He···C 3.10", "gas's_Bader_charge": -0.02, "from_its_centre_to_the_untouched_film's_nearest_atom_Å": 2.37, "film's_largest_move_Å": "H 0.02", "film's_strain_energy_eV": 0.0, "film's_bonds_changed": "none", "film's_atoms_within_4_Å_of_that_centre": "H 1.77 -0.11 -1.60; H -1.39 2.28 -0.55; H -0.52 -1.99 -1.90; H -2.48 0.90 1.36; Si -1.33 -0.88 2.64; C -1.89 0.91 2.29; C 2.81 -0.44 -1.41; N -2.06 -1.99 1.46; N 0.26 -1.26 3.05; N 2.74 1.46 1.27; Si 3.41 0.10 0.29; H 0.86 3.39 -1.19; Si -0.20 -3.40 -1.53; Si 1.89 1.51 2.91; Si -1.17 2.65 2.59; H -2.57 0.36 -2.93; Si -1.22 3.73 -0.30; N 3.52 -1.23 1.36"}}, "cell 3": {"energy_above_the_free_gas_eV": {"r²SCAN+rVV10": -0.05, "rev-vdW-DF2": -0.07, "PBE0-D3(BJ)": -0.05, "r²SCAN": 0.0}, "r²SCAN+rVV10": {"zero-point_energy_above_the_free_gas's_eV": 0.01, "gas's_wavenumbers_per_cm": ["soft", 60, 90], "nearest_contacts_Å": "He···H 2.59, He···H 2.77, He···H 2.82, He···H 2.88, He···H 3.12, He···H 3.14", "gas's_Bader_charge": -0.01, "from_its_centre_to_the_untouched_film's_nearest_atom_Å": 2.59, "film's_largest_move_Å": "H 0.01", "film's_strain_energy_eV": 0.0, "film's_bonds_changed": "none", "film's_atoms_within_4_Å_of_that_centre": "H -0.40 -2.53 0.37; H -2.04 1.58 -1.03; H -0.03 2.20 -1.76; H 0.49 -1.48 2.42; H 3.10 -0.30 -0.08; H -1.43 2.07 1.88; H -3.01 -0.40 -1.31; H -1.96 -1.38 -2.35; N 0.09 3.39 0.53; Si -0.19 2.80 2.14; C -2.69 2.25 -0.45; N 0.99 1.79 2.92; N -0.28 -3.50 0.68; N -0.16 -2.00 3.00; C -2.79 -0.65 -2.35; H -2.46 0.23 2.85; C 0.51 2.84 -2.46; H -2.74 -2.49 1.07; H 1.56 2.51 -2.47; H 2.20 -2.79 -1.50"}}, "cell 4": {"energy_above_the_free_gas_eV": {"r²SCAN+rVV10": -0.03, "rev-vdW-DF2": -0.06, "PBE0-D3(BJ)": -0.05, "r²SCAN": 0.01}, "r²SCAN+rVV10": {"zero-point_energy_above_the_free_gas's_eV": 0.02, "gas's_wavenumbers_per_cm": ["soft", "soft", 140], "nearest_contacts_Å": "He···H 2.23, He···H 2.58, He···H 2.61, He···H 3.09, He···H 3.17, He···N 3.22", "gas's_Bader_charge": -0.01, "from_its_centre_to_the_untouched_film's_nearest_atom_Å": 2.23, "film's_largest_move_Å": "H 0.02", "film's_strain_energy_eV": 0.0, "film's_bonds_changed": "none", "film's_atoms_within_4_Å_of_that_centre": "H 1.59 -1.57 0.12; H -2.47 0.63 0.35; H -0.51 1.58 2.01; H -0.84 2.91 -0.58; H -0.43 -3.12 0.35; N 2.17 -2.38 -0.10; H -0.07 0.41 -3.20; H 2.39 -0.74 2.22; H 2.76 1.92 0.28; H 1.91 -0.84 -2.71; N -1.06 1.66 2.86; C -3.18 1.43 0.12; H -2.70 -2.50 -0.04; N 0.09 -1.70 3.29; H 0.71 -3.27 -1.65; H 2.12 3.03 -0.94; N -2.52 0.81 -2.86; C 0.06 -3.75 1.10; H 3.40 0.66 1.92"}}, "cell 5": {"energy_above_the_free_gas_eV": {"r²SCAN+rVV10": -0.02, "rev-vdW-DF2": -0.03, "PBE0-D3(BJ)": -0.03, "r²SCAN": 0.02}, "r²SCAN+rVV10": {"zero-point_energy_above_the_free_gas's_eV": 0.02, "gas's_wavenumbers_per_cm": ["soft", 70, 180], "nearest_contacts_Å": "He···H 2.52, He···H 2.61, He···H 2.78, He···H 2.81, He···H 3.04, He···Si 3.04", "gas's_Bader_charge": -0.01, "from_its_centre_to_the_untouched_film's_nearest_atom_Å": 2.52, "film's_largest_move_Å": "H 0.02", "film's_strain_energy_eV": 0.0, "film's_bonds_changed": "none", "film's_atoms_within_4_Å_of_that_centre": "H 0.26 0.37 2.48; H -0.43 -2.15 1.41; H 1.30 -1.93 1.53; H 0.60 2.74 -0.03; H 0.16 -2.20 -2.08; Si 0.14 1.97 -2.32; N -1.65 1.57 -2.03; C 0.53 -2.70 1.40; H -3.08 -0.13 -0.65; N 1.33 0.82 -2.90; C 0.76 3.17 -1.03; N 0.43 0.30 3.49; H -2.86 1.53 1.42; Si -3.16 1.33 -0.95; Si 0.67 -3.59 -0.25; H -1.82 -3.15 -0.44; H 2.85 -1.07 -2.08; C 0.91 -3.02 -2.01"}}}, "run_times": ["r²SCAN+rVV10 relaxation and vibrations of the free gas, in VASP (1 atoms): 45 s on 16 vCPUs (AMD EPYC).", "single points in r²SCAN+rVV10, then rev-vdW-DF2, then r²SCAN, then PBE0-D3(BJ), in VASP, 16 runs (1 to 133 atoms): 185 to 1,603 s each on 16 vCPUs (AMD EPYC, Intel Xeon).", "r²SCAN+rVV10 relaxation of the film alone, in VASP, 8 runs (132 atoms): 204 to 448 s each on 16 vCPUs (AMD EPYC, Intel Xeon).", "the search for sites and paths with the learned potential PET-MAD-S 1.6, 5 runs (133 atoms): 1,229 to 1,680 s each on 16 vCPUs (AMD EPYC).", "r²SCAN+rVV10 relaxation of the gas at a site, in VASP, 19 runs (133 atoms): 144 to 570 s each on 16 vCPUs (AMD EPYC, Intel Xeon).", "r²SCAN+rVV10 search for the saddle at a top, in VASP, 10 runs (133 atoms): 300 to 687 s each on 16 vCPUs (AMD EPYC, Intel Xeon).", "r²SCAN+rVV10 relaxations from both sides of the highest top, in VASP, 5 runs (133 atoms): 837 to 2,690 s each on 16 vCPUs (AMD EPYC, Intel Xeon).", "single points in r²SCAN+rVV10, in VASP, 10 runs (132 atoms): 191 to 388 s each on 16 vCPUs (AMD EPYC, Intel Xeon).", "r²SCAN+rVV10 vibrations of the gas in the held film, in VASP, 10 runs (133 atoms): 285 to 425 s each on 16 vCPUs (AMD EPYC, Intel Xeon)."]}